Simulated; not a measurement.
{"formula": "NaNb2O4(PO4)", "space_group": "P2_12_12_1", "property": "electric field gradients and quadrupole couplings", "method": {"name": "r²SCAN", "program": "dft", "known_error": "In our tests on 74 crystals, 83 quadrupole couplings of various elements lay typically 10% from the measured ones, and within 25% four times in five, though small ones can be far off."}, "notes": ["The gradients are for atoms at rest. Vzz is the tensor's principal value of largest size. A coupling is the size of eQVzz/h, for the isotope's tabulated quadrupole moment Q (Stone, IAEA, INDC(NDS)-0833, 2021). A site's number counts its element's sites in the structure's order.", "The remaining notes are on the crystal's structure and ground state.", "The gap in r²SCAN is typically 20 to 30% too narrow, by our tests."], "caution": "Some of these results are doubtful; see the notes after them.", "structure": {"cell": {"a": 5.402, "b": 6.709, "c": 17.94}, "sites": [["Na", "4a", 0.2102, 0.0297, 0.2853], ["Nb", "4a", 0.2449, 0.2648, 0.6258], ["Nb", "4a", 0.2447, 0.9094, 0.4615], ["P", "4a", 0.2305, 0.4499, 0.8137], ["O", "4a", 0.0286, 0.5463, 0.0914], ["O", "4a", 0.0306, 0.0413, 0.6831], ["O", "4a", 0.0362, 0.9028, 0.8938], ["O", "4a", 0.0545, 0.7183, 0.5096], ["O", "4a", 0.0679, 0.3975, 0.3308], ["O", "4a", 0.225, 0.6206, 0.2325], ["O", "4a", 0.2475, 0.2656, 0.8635], ["O", "4a", 0.2498, 0.9048, 0.0402]], "relaxed_in": "r²SCAN", "starting_structure": "a measured one from the Crystallography Open Database"}, "values": {"sites": {"Na": {"Vzz_1e21_V_per_m2": 0.86, "asymmetry": 0.55, "Vzz_axis": "at 85° to its shortest bond (to O)", "isotope": "23Na", "quadrupole_coupling_size_MHz": 2.17, "highest_NQR_line_MHz": 1.14}, "Nb1": {"Vzz_1e21_V_per_m2": 3.8, "asymmetry": 0.28, "isotope": "93Nb", "quadrupole_coupling_size_MHz": 29.4, "highest_NQR_line_MHz": 4.87}, "Nb2": {"Vzz_1e21_V_per_m2": -4.08, "asymmetry": 0.92, "isotope": "93Nb", "quadrupole_coupling_size_MHz": 31.6, "highest_NQR_line_MHz": 4.88}, "P": {"Vzz_1e21_V_per_m2": 1.51, "asymmetry": 0.31}, "O1": {"Vzz_1e21_V_per_m2": 1.8, "asymmetry": 0.91, "isotope": "17O", "quadrupole_coupling_size_MHz": 1.11, "highest_NQR_line_MHz": 0.299}, "O2": {"Vzz_1e21_V_per_m2": 9.77, "asymmetry": 0.19, "isotope": "17O", "quadrupole_coupling_size_MHz": 6.05, "highest_NQR_line_MHz": 1.8}, "O3": {"Vzz_1e21_V_per_m2": 1.76, "asymmetry": 0.79, "isotope": "17O", "quadrupole_coupling_size_MHz": 1.09, "highest_NQR_line_MHz": 0.299}, "O4": {"Vzz_1e21_V_per_m2": 1.67, "asymmetry": 0.17, "isotope": "17O", "quadrupole_coupling_size_MHz": 1.03, "highest_NQR_line_MHz": 0.308}, "O5": {"Vzz_1e21_V_per_m2": 9.8, "asymmetry": 0.09, "isotope": "17O", "quadrupole_coupling_size_MHz": 6.06, "highest_NQR_line_MHz": 1.82}, "O6": {"Vzz_1e21_V_per_m2": 10.0, "asymmetry": 0.08, "isotope": "17O", "quadrupole_coupling_size_MHz": 6.21, "highest_NQR_line_MHz": 1.86}, "O7": {"Vzz_1e21_V_per_m2": 10.0, "asymmetry": 0.13, "isotope": "17O", "quadrupole_coupling_size_MHz": 6.19, "highest_NQR_line_MHz": 1.85}, "O8": {"Vzz_1e21_V_per_m2": 1.92, "asymmetry": 0.1, "isotope": "17O", "quadrupole_coupling_size_MHz": 1.19, "highest_NQR_line_MHz": 0.355}}}, "ground_state": {"method": "r²SCAN", "program": "dft", "energy_above_hull_meV_per_atom": 0, "magnetic_order": "none"}, "notes_on_the_results": {"notes": ["Where the asymmetry is near 1, Vzz's sign and axis say little.", "The remaining notes are on the crystal's structure and ground state.", "The crystal's relaxation began in space group P2_1 with 48 atoms in the primitive cell, and ended within 0.03 Å of the higher symmetry of space group P2_12_12_1."]}, "run_times": {"this_property": ["r²SCAN single point with electric field gradients (48 atoms, 72 k-points): 61 s on 16 vCPUs (AMD EPYC)."]}}